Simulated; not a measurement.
{"formula": "BaEuCu2Se2F2", "space_group": "P4mm", "property": "refractive index and optical absorption", "method": {"name": "r²SCAN by independent particles, moved to HSE06's gap, without excitons, local fields, phonons or spin–orbit coupling", "program": "dft", "known_error": "We have no test on magnets, and in our tests on 54 other crystals with direct gaps over 1.2 eV, it missed the refractive index measured below the gap by 3% on average."}, "notes": ["The onsets share the error of HSE06's gap. In our tests on three rock-salt chalcogenides of divalent europium, HSE06's gap was 1 to 1.5 eV narrower than the measured one, and we have no test on its other compounds.", "The remaining notes are on the crystal's structure and ground state.", "r²SCAN can make the volume of a compound of divalent Eu 5% too small.", "r²SCAN puts europium's filled 4f states too high, so the real gap may be much wider than r²SCAN's.", "r²SCAN can choose the wrong magnetic order, or give one to a crystal that really has none."], "caution": "Some of these results are doubtful; see the notes after them.", "values": {"refractive_index_at_long_wavelengths": 2.3, "electronic_permittivity": 5.28, "refractive_index_at_589_nm": 2.44, "refractive_index_at_589_nm_by_polarisation": {"across c": 2.5, "along c": 2.32}, "birefringence_at_long_wavelengths": 0.127, "birefringence_at_589_nm": 0.18, "abbe_number": null, "onset_of_direct_absorption_at_1_per_μm_eV": 2.46, "onset_above_band_gap_eV": 0.25, "onset_of_direct_absorption_at_10_per_μm_eV": 3.16, "direct_absorption_at_589_nm_per_μm": 0, "efficiency_of_an_ideal_solar_cell_0.5_μm_thick_by_direct_absorption_percent": 12.8}, "structure": {"cell": {"a": 4.117, "c": 8.992}, "sites": [["Ba", "1a", 0, 0, 0], ["Eu", "1b", 0.5, 0.5, 0.3376], ["Cu", "2c", 0.5, 0, 0.655], ["Se", "1a", 0, 0, 0.4964], ["Se", "1b", 0.5, 0.5, 0.8181], ["F", "2c", 0.5, 0, 0.1816]], "relaxed_in": "r²SCAN", "starting_structure": "a calculated one from the Open Quantum Materials Database"}, "ground_state": {"method": "r²SCAN", "program": "dft", "energy_above_hull_meV_per_atom": 30, "magnetic_order": "ferromagnetic", "kind_of_order_is_decided_in_this_method": false}, "notes_on_the_results": {"notes": ["Every transition is moved up by 1.74 eV, which makes the least direct gap 2.23 eV, as in HSE06. That is also its band gap, to within 0.02 eV.", "The transition across r²SCAN's least direct gap, at Γ, is weak: its Kane energy 2|p|²/m is 0.08 eV, as a mean over polarisations (0.12 across c and 0.00 along c). That is summed over the 2 transitions within about 0.03 eV of the lowest. The first transition at that point whose mean Kane energy is 1 eV or more lies 1.26 eV higher.", "Some polarisation reaches 1 per μm at 2.41 eV, and at 2.90 eV all of them do, a spread of 0.48 eV. By axis, it is first reached at 2.41 eV across c and 2.90 eV along c.", "Up to 9 eV, the mean ε₂, smoothed by 0.1 eV, has peaks of 2.3 at 3.3 eV, 6.7 at 5.5 eV and 10 at 8.4 eV.", "The mean index rises by 0.1391 from 656 to 486 nm, for an Abbe number of 10.3, which doesn't count, since the crystal absorbs at or near those wavelengths.", "Sunlight (AM1.5G) offers 10.4 mA/cm² above the band gap of 2.21 eV, of which a film 500 nm thick on a mirror, with no reflection at its front, absorbs 7.3. With only the radiative loss of a perfect absorber with that gap, a film's efficiency would be 12.8%. That is as uncertain as the absorption near the edge.", "The shift exceeds the gap that it corrects, so the strength of the absorption near the edge is uncertain. Where that absorption is strong, the index is uncertain too, even at long wavelengths. In a magnet one shift for all transitions is crude, and those within an ion's own shell, which colour many such crystals, are missing. r²SCAN misplaces the f levels of Eu, so the transitions from or to them are unreliable.", "The remaining notes are on the crystal's structure and ground state.", "The magnetic order is undecided, since the lowest states are too close to rank with confidence.", "The gap depends on the order: in r²SCAN and on the same k-points, another state, with opposed spins and no net moment, has a gap that is 0.15 eV wider."]}, "run_times": {"this_property": ["HSE06 single point with band energies (8 atoms, 75 k-points, bands at 6 k-points, spin-polarised): 20 s on 16 vCPUs (AMD EPYC).", "r²SCAN single point with independent-particle optics (8 atoms, 300 k-points, 75-point k-mesh for the optics, 107 bands, k·p interpolation between the k-points, spin-polarised): 1.8 min on 4 vCPUs (Intel Xeon).", "r²SCAN single point with independent-particle optics (8 atoms, 300 k-points, 1 k-point for the optics, 28 empty bands, spin-polarised): 2.2 min on 4 vCPUs (Intel Xeon).", "Together these used 21 vCPU-minutes."]}}